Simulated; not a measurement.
{"formula": "PdCu3Zn6", "space_group": "P2_1/m", "property": "relaxed structure and formation energy", "method": {"name": "r²SCAN", "program": "dft", "known_error": "On alloys and other crystals with few anions or none in our tests, it missed measured formation enthalpies by 0.05 eV per atom and volumes by 1.5% on average. Its competing phases and elements may have used any of our builds. Put on one zero, their energies agreed within 0.13 meV per atom in nine of ten, but about one magnetic run in fifty ended in another state."}, "notes": ["DFT took every step of the relaxation. No distortion of lower symmetry was looked for, except any that an order of spins or orbitals brings, so the crystal may be unstable against one.", "The hull is built from a list of measured and predicted phases of these elements, in the same method. Most of those were relaxed by a learned potential and then loosely by DFT, which in a few left the potential's cell as it was.", "In our tests the cohesive energies of 22 transition metals missed by 0.4 eV per atom on average, and a compound carries its elements' errors in proportion.", "The states at the Fermi level are averaged over about 0.1 eV.", "A label such as Cu1 counts that element's sites, in the structure's order.", "The formation energy is relative to fcc Pd (ferromagnetic in r²SCAN, unlike the real metal; the moments lower that metal by about 10 meV per Pd atom), fcc Cu and hcp Zn.", "Our list of phases has no other structure of this formula, so none was compared."], "caution": "Some of these results are doubtful; see the notes after them.", "values": {"formation_energy_eV_per_atom": -0.189, "energy_above_hull_meV_per_atom": 31, "cohesive_energy_eV_per_atom": 2.65, "band_gap_eV": 0.0, "states_at_fermi_level_per_eV_per_atom": 0.25, "unenhanced_sommerfeld_coefficient_mJ_per_K2_per_mol_of_atoms": 0.59, "density_g_per_cm3": 8.77, "volume_Å3_per_atom": 13.05, "magnetic_order": "none", "dimensions_of_bonding": 3, "is_polar": false, "nearest_neighbours_Å": {"Cu–Zn": 2.51, "Zn–Zn": 2.58, "Pd–Zn": 2.61}, "neighbours": {"Pd": "10 Zn at 2.61 to 2.72 Å and 2 Pd at 2.93 Å", "Cu1": "10 Zn at 2.54 to 2.72 Å and 2 Cu at 2.76 Å [cuboctahedron]", "Cu2 and Cu3": "8 Zn at 2.51 to 2.62 Å and 4 Cu at 2.76 to 2.83 Å [cuboctahedron]", "Zn1 and Zn4": "4 Cu at 2.52 to 2.62 Å, 5 Zn at 2.65 to 2.86 Å and 3 Pd at 2.63 to 2.72 Å", "Zn2": "5 Cu (3 at 2.51, 1 at 2.52 and 1 at 2.58 Å), 1 Pd at 2.62 Å and 6 Zn (2 at 2.66, 2 at 2.75 and 2 at 2.86 Å)", "Zn3": "7 Cu at 2.53 to 2.60 Å and 5 Zn (1 at 2.62 and 4 at 2.75 Å) [cuboctahedron]", "Zn5": "8 Zn at 2.58 to 2.68 Å, 2 Pd at 2.69 Å and 2 Cu at 2.72 Å [cuboctahedron]", "Zn6": "4 Cu (1 at 2.52 and 3 at 2.60 Å), 7 Zn at 2.58 to 2.77 Å and 1 Pd at 2.61 Å [cuboctahedron]"}, "shortest_distances_of_other_pairs_Å": {"Pd–Cu": 3.32}, "lowest_mixture_of_other_formulas": [{"formula": "Cu5Zn8", "space_group": "I-43m", "share_of_atoms": 0.78, "formation_energy_eV_per_atom": -0.126, "structure_is_from": "the Materials Project"}, {"formula": "PdZn", "space_group": "P4/mmm", "share_of_atoms": 0.18, "formation_energy_eV_per_atom": -0.596, "structure_is_from": "the Materials Project"}, {"formula": "PdZn3", "space_group": "I4/mmm", "share_of_atoms": 0.04, "formation_energy_eV_per_atom": -0.376, "structure_is_from": "the Materials Project"}], "energy_above_that_mixture_meV_per_atom": 31, "lower_form_from_a_second_start": {"space_group": "P2_1/m", "cell": {"a": 7.034, "b": 4.269, "c": 9.361, "beta": 111.99}, "sites": [["Pd", "2e", 0.0666, 0.25, 0.3777], ["Cu", "2e", 0.2631, 0.25, -0.0266], ["Cu", "2e", 0.4752, 0.25, 0.5755], ["Cu", "2e", 0.6578, 0.25, 0.1645], ["Zn", "2e", 0.1772, 0.25, 0.6815], ["Zn", "2e", 0.3694, 0.25, 0.2741], ["Zn", "2e", 0.56, 0.25, 0.8765], ["Zn", "2e", 0.7531, 0.25, 0.4639], ["Zn", "2e", 0.8639, 0.25, 0.7713], ["Zn", "2e", 0.9574, 0.25, 0.073]]}}, "structure": {"cell": {"a": 7.846, "b": 3.918, "c": 8.544, "beta": 96.41}, "sites": [["Pd", "2e", 0.0611, 0.25, 0.3918], ["Cu", "2e", 0.2538, 0.25, 0.0112], ["Cu", "2e", 0.4459, 0.25, 0.5988], ["Cu", "2e", 0.6526, 0.25, 0.1897], ["Zn", "2e", 0.1566, 0.25, 0.7072], ["Zn", "2e", 0.3711, 0.25, 0.305], ["Zn", "2e", 0.54, 0.25, 0.8973], ["Zn", "2e", 0.7434, 0.25, 0.487], ["Zn", "2e", 0.8425, 0.25, 0.7952], ["Zn", "2e", 0.9443, 0.25, 0.093]], "relaxed_in": "r²SCAN", "before_relaxation": {"source": "a calculated one from the Alexandria database", "space_group": "P2_1/m", "cell": {"a": 8.061, "b": 3.968, "c": 8.587, "beta": 95.14}, "sites": [["Pd", "2e", 0.0631, 0.25, 0.3923], ["Cu", "2e", 0.2531, 0.25, 0.0111], ["Cu", "2e", 0.4448, 0.25, 0.6004], ["Cu", "2e", 0.6535, 0.25, 0.1885], ["Zn", "2e", 0.1544, 0.25, 0.7065], ["Zn", "2e", 0.3723, 0.25, 0.3059], ["Zn", "2e", 0.5393, 0.25, 0.897], ["Zn", "2e", 0.7437, 0.25, 0.4864], ["Zn", "2e", 0.8414, 0.25, 0.7946], ["Zn", "2e", 0.9449, 0.25, 0.0941]]}}, "notes_on_the_results": {"notes": ["Started from a learned potential's guess instead, DFT relaxes the crystal into another form, with space group P2_1/m and 13.03 Å³ per atom, which is 8 meV per atom lower, and which the energy above the hull doesn't count.", "Neighbours in that form: Pd has 10 Zn at 2.62 to 2.69 Å and 2 Cu at 2.78 and 2.82 Å [anticuboctahedron]. Cu1 has 9 Zn at 2.57 to 2.74 Å and 3 Cu (2 at 2.66 and 1 at 2.68 Å) [anticuboctahedron]. Cu2 has 9 Zn at 2.54 to 2.66 Å, 2 Cu at 2.65 Å and 1 Pd at 2.78 Å [anticuboctahedron]. Cu3 has 8 Zn at 2.52 to 2.63 Å, 3 Cu (2 at 2.66 and 1 at 2.68 Å) and 1 Pd at 2.82 Å [anticuboctahedron]. Zn1 and Zn4 have 4 Cu at 2.54 to 2.63 Å, 5 Zn at 2.62 to 2.92 Å and 3 Pd at 2.62 to 2.66 Å [anticuboctahedron]. Zn2 has 5 Cu (2 at 2.57, 1 at 2.59 and 2 at 2.63 Å), 6 Zn at 2.62 to 2.80 Å and 1 Pd at 2.65 Å [anticuboctahedron]. Zn3 has 7 Cu at 2.52 to 2.65 Å and 5 Zn at 2.63 to 2.71 Å [anticuboctahedron]. Zn5 has 8 Zn at 2.62 to 2.68 Å, 2 Cu at 2.66 and 2.74 Å and 2 Pd at 2.69 Å [anticuboctahedron]. Zn6 has 4 Cu (1 at 2.55, 2 at 2.58 and 1 at 2.65 Å), 7 Zn at 2.62 to 2.80 Å and 1 Pd at 2.66 Å [anticuboctahedron]. The shortest Pd–Pd distance is 3.51 Å.", "The other values and the later notes are of the crystal, and not of that form.", "No lower state came from starting with parallel spins."]}, "run_times": {"relaxation_and_ground_state": ["The learned potential PET-MAD, first guess at the structure, which DFT may not use (20 atoms): 17 s on 4 vCPUs (AMD EPYC).", "r²SCAN single point, 2 runs (20 atoms, 36 k-points, spin-polarised): 73 to 80 s each on 4 vCPUs (Intel Xeon).", "r²SCAN single point, 8 runs (20 atoms): from 9 s (120 k-points, light settings) to 40 s (350 k-points) on 16 vCPUs (Intel Xeon), summing to 3.0 min.", "r²SCAN relaxation, 5 runs (20 atoms): from 22 s (60 k-points, 5 steps) to 72 s (324 k-points, 5 steps) on 16 vCPUs (Intel Xeon), summing to 4.0 min.", "r²SCAN single point with band energies (20 atoms, 180 k-points, bands at 258 k-points): 75 s on 16 vCPUs (Intel Xeon).", "Together these used 2.4 vCPU-hours."]}}